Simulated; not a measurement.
{"formula": "Mg9Pd11Ga4", "space_group": "Cmmm", "property": "Bader charges", "method": {"name": "r²SCAN, with Bader's analysis of the density", "program": "our DFT code", "known_error": "In our tests on over 100 crystals, our DFT code's and VASP's mean charges of an element differed by 0.01 e in the median, and by about 0.3 e at most, in perchlorates, where our DFT code's match a calculation with all the electrons."}, "notes": ["Sites are numbered by element in the order of the structure's list, and are given only where an element's atoms differ by 0.05 e or more.", "A Bader charge is not an oxidation state: in a salt it's usually smaller, and in an alloy it also counts how the atoms share the space.", "Our own script averages the atoms' charges, and gives any maximum of the density on a bond between two like atoms of a non-metal or metalloid to those atoms.", "Electrons between the atoms, as in an electride, count as an atom's unless the density has a maximum there."], "values": {"mean_charges_e": {"Mg": 1.58, "Pd": -1.36, "Ga": 0.2}, "charges_of_unlike_sites_e": {"Pd1": -1.94, "Pd2": -1.06, "Pd3": -1.2, "Pd4": -1.66, "Pd5": -1.3}, "mean_basin_volumes_Å3": {"Mg": 5.8, "Pd": 24.5, "Ga": 14.4}}, "structure": {"cell": {"a": 12.999, "b": 19.532, "c": 2.99}, "sites": [["Mg", "2a", 0, 0, 0], ["Mg", "8p", 0.1134, 0.2427, 0], ["Mg", "8p", 0.126, 0.4197, 0], ["Pd", "2c", 0.5, 0, 0.5], ["Pd", "4h", 0.2142, 0, 0.5], ["Pd", "4j", 0, 0.1332, 0.5], ["Pd", "4j", 0, 0.3356, 0.5], ["Pd", "8q", 0.2349, 0.3257, 0.5], ["Ga", "8p", 0.1542, 0.0993, 0]], "relaxed_in": "r²SCAN", "starting_structure": "a calculated one from the Alexandria database"}, "ground_state": {"method": "r²SCAN", "program": "our DFT code", "energy_above_hull_meV_per_atom": 21, "magnetic_order": "none"}, "run_times": {"this_property": ["Our DFT code, r²SCAN single point with Bader charges (24 atoms, 240 k-points): 34 s on 16 vCPUs (Intel Xeon)."]}}